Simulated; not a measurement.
{"step": "CH2NH2* → CH2NH* + H*", "face": "CoSi₂(110)", "about": "Part of a network of reactions for the thermal atomic layer deposition of CoSi2 on itself. The slab was cut from the crystal at rev-vdW-DF2's lattice (a = 5.349 Å), and is 7.6 Å thick, with its lowest 60% of atoms held and Co and Si outermost. In rev-vdW-DF2 its surface energy is 16% above that of the lowest face that was tried, (111), at chemical potentials midway between those of the film's equilibria with its two neighbouring solids. In rev-vdW-DF2's tests of this slab with Cl, CO and an adatom, a finer k-mesh than the energies' moved an energy of adsorption by up to 0.03 eV (1.8%), a wider cell (where the site was the same) by 0.02 eV (1.3%), and more held layers by 0.03 eV (1.8%), where the percentages are of those energies' mean size.", "method": "Plane-wave PAW DFT in our DFT code. rev-vdW-DF2 made the structures and vibrations, from starts that learned potentials proposed, and r²SCAN+rVV10, optB88-vdW and RPBE are single points on those structures. optB88-vdW is close kin to rev-vdW-DF2, so their agreement shows little, and RPBE has no dispersion, so it binds large fragments too weakly. A star marks what is adsorbed. Each fragment is alone in its cell on a clean face, where a film that grows is crowded and rough. Energies are electronic, with no zero-point energy unless they say so. The slab is Co30Si60, with its lowest 54 atoms held, in a cell of 1.21 nm² by 22.5 Å, with a dipole correction. Its k-mesh is 2×2 shifted for structures and 3×3 shifted for energies, which are extrapolated from a Gaussian smearing of 0.2 eV. Each energy had a search for lower electronic states. rev-vdW-DF2's also tested for a magnet, and the other methods have spin only where it found one. Wavenumbers are with the slab held still, so by the reduced mass the stretch of a bond to one of its atoms is too low, by up to about half where that atom is much the lighter. Reactants and products are each at their lowest found, and apart, from runs that aren't among those timed here. Atoms count as bonded within 1.22 times the sum of their covalent radii plus 0.1 Å, and hollows of different stacking aren't told apart.", "search": "The learned potential PET-MAD began 18 scans and 40 guesses with the bonds half made, and refined the lowest, which it also tried at 24 other places. Another learned potential climbed from 32 copies of the lowest tops. DFT tried 1 of the lowest paths, and a lower one may exist. Moves between sites and conformers are taken to be faster than the step. One calculator jumped between all these structures, which is the likely cause of any warning on its trajectory's energy.", "known_errors": ["Against 15 barriers of small molecules on Ru, Rh, Ir and NiAl, derived from measurements (three are those of functionals that match molecular beams, one of them RPBE), the mean absolute error was 0.41 eV (46% of the mean size) in rev-vdW-DF2, 0.50 (55%) in r²SCAN+rVV10, 0.35 (39%) in optB88-vdW and 0.16 (18%) in RPBE. On average rev-vdW-DF2 put the 7 from the gas 0.56 eV (77%) too low, the 5 splittings on the surface 0.29 eV (31%) too low and the 3 recombinations 0.28 eV (22%) too high. In rev-vdW-DF2, 29 differences between them of over 0.2 eV (0.87 on average) were 58% off, and 86% had the right sign. So rev-vdW-DF2 missed our pass mark (0.2 eV and 25%, with differences under 50% off and 85% right in sign). RPBE met it. Trends between faces are barely tested. No measured case had a halogen, a precursor or a large ligand, or was on Mo or a silicide.", "A random 162 steps were searched again on PET-MAD alone, about three times as hard and from another seed. In rev-vdW-DF2 its top was over 0.1 eV lower (about 14% of a typical barrier) in 24, and that much higher in 11. Only 10 of the lower ones were converged saddles that lead to the products, and those were at most 0.5 eV lower.", "As a test of the program alone, VASP made r²SCAN+rVV10 single points on the same structures for 1099 steps of smaller fragments without spin. Its barriers differed from our DFT code's by a mean 0.004 eV (0.6% of their mean size), and by at most 0.03."], "outcome": "The top is a saddle that was converged on DFT's forces, with a negative curvature along its mode. DFT relaxations from its two sides gave the structures before and after it. Those could stop at 0.05 eV/Å, so either may be a shelf and no true minimum.", "top_above_the_reactants_eV": {"rev-vdW-DF2": 0.82, "r²SCAN+rVV10": 0.87, "optB88-vdW": 0.85, "RPBE": 0.86, "range": "0.05 eV, 6% of their mean size (0.05 eV without RPBE)"}, "reaction_energy_eV": {"rev-vdW-DF2": 0.03, "r²SCAN+rVV10": -0.03, "optB88-vdW": -0.02, "RPBE": -0.03, "range": "0.06 eV, of values near zero (0.06 eV without RPBE)", "signs": "too near zero to tell"}, "rates": {"about": "By transition-state theory, at kT/h over the highest in free energy of the top and the two sides, with no tunnelling, diffusion or count of equivalent paths. Where two fragments meet, a constant is per site, and is to be multiplied by both coverages. The adsorbate's atoms vibrate harmonically on a rigid slab, with imaginary modes and those under 50 cm⁻¹ raised to that, which understates the entropy of what is loosely bound.", "°C": [200, 300, 400], "forward": {"rev-vdW-DF2_zero_point_change_to_the_top_eV": -0.23, "rev-vdW-DF2_prefactor_over_the_top_at_300_°C_per_s": "7.7e+12", "log10_rate_constant_per_s": {"rev-vdW-DF2": [6.5, 7.7, 8.5], "r²SCAN+rVV10": [6.0, 7.3, 8.2], "optB88-vdW": [6.2, 7.4, 8.3], "RPBE": [6.0, 7.3, 8.2], "range": [0.5, 0.4, 0.3], "range_without_RPBE": [0.5, 0.4, 0.3]}}, "backward": {"rev-vdW-DF2_zero_point_change_to_the_top_eV": -0.05, "rev-vdW-DF2_prefactor_over_the_top_at_300_°C_per_s": "4.5e+12", "log10_rate_constant_per_s": {"rev-vdW-DF2": [4.8, 6.2, 7.2], "r²SCAN+rVV10": [3.6, 5.2, 6.3], "optB88-vdW": [3.9, 5.4, 6.5], "RPBE": [3.6, 5.2, 6.3], "range": [1.2, 1.0, 0.9], "range_without_RPBE": [1.2, 1.0, 0.9]}}}, "in_rev-vdW-DF2": {"apart": {"CH2NH2*": "C to 1 Si; N to 1 Si", "CH2NH*": "C to 1 Si; N to 1 Si", "H*": "H to 1 Co and 1 Si"}, "along_the_path": {"before": {"eV_against_the_top_on_the_structures_mesh": -0.83, "parting_N4–H6_Å": 1.04, "bonded": "C to 1 Si; N to 1 Si"}, "top": {"eV_against_the_top_on_the_structures_mesh": 0.0, "parting_N4–H6_Å": 1.49, "bonded": "C to 1 Si; N to 1 Si; H to 1 Co"}, "after": {"eV_against_the_top_on_the_structures_mesh": -0.72, "parting_N4–H6_Å": 2.8, "bonded": "C to 1 Si; N to 1 Si; H to 1 Co and 1 Si"}}, "at_the_top": {"bonds_to_the_slab_Å": {"C1–Si(s)": [1.94], "N4–Si(s)": [1.83], "H6–Co(s)": [1.79]}, "own_bonds_Å": {"C1–H2": 1.1, "C1–H3": 1.1, "C1–N4": 1.47, "N4–H5": 1.03}, "bader_charge_e": -1.07, "bader_charges_e": {"C1": -0.31, "H2": 0.03, "H3": 0.03, "N4": -1.28, "H5": 0.38, "H6": 0.08}, "work_function_eV": {"clean": 5.09, "with_it": 4.57}, "d_band_centre_of_the_bonded_atoms_when_clean_eV": -1.17, "largest_move_of_a_slab_atom_Å": 0.33, "wavenumbers_cm-1": "1259i 133 213 291 485 547 666 681 949 977 1006 1097 1143 1260 1393 2908 2961 3353", "structure_Å": "C1 0.00 0.00 1.70; H2 0.19 -0.92 2.28; H3 -0.72 0.62 2.27; N4 1.26 0.73 1.47; H5 1.87 0.78 2.30; H6 1.21 2.13 0.98; Si(s) -0.74 -0.49 -0.03; Si(s) 2.12 0.38 -0.11; Co(s) 2.57 2.74 -0.01"}}, "run_times": ["a search for a fragment's poses with the learned potential PET-MAD (96 atoms): 198 s on 16 vCPUs (AMD EPYC).", "a search for a step's saddles with the learned potential PET-MAD (96 atoms): 1,809 s on 16 vCPUs (Intel Xeon).", "rev-vdW-DF2 search for a saddle and its ends in our DFT code, with the learned potential PET-MAD choosing the steps (96 atoms): 308 s on 16 vCPUs (AMD EPYC).", "rev-vdW-DF2 relaxation of a slab in our DFT code (90 atoms): 25 s on 16 vCPUs (AMD EPYC).", "rev-vdW-DF2 single point on a slab in our DFT code, with a search for lower electronic states, 3 runs (90 to 96 atoms): 28 to 562 s each on 16 vCPUs (AMD EPYC, Intel Xeon).", "r²SCAN+rVV10 single point on a slab in our DFT code, with a search for lower electronic states, 2 runs (90 to 96 atoms): 195 to 234 s each on 16 vCPUs (AMD EPYC, Intel Xeon).", "optB88-vdW single point on a slab in our DFT code, with a search for lower electronic states, 2 runs (90 to 96 atoms): 46 to 137 s each on 16 vCPUs (Intel Xeon).", "RPBE single point on a slab in our DFT code, with a search for lower electronic states, 2 runs (90 to 96 atoms): 50 to 84 s each on 16 vCPUs (Intel Xeon).", "searches for saddles and their ends with a learned potential, and not DFT (96 atoms): 12 s on one shared H100.", "rev-vdW-DF2 force constants of an adsorbate by finite differences in our DFT code (96 atoms): 620 s on 16 vCPUs (AMD EPYC)."]}